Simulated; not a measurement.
{"material": "amorphous Zn₀.₈La₀.₂O₁.₁ on monolayer MoSe₂", "family": "amorphous insulators on monolayer channels", "design": {"channel": "MoSe2", "host": "Zn", "guest": "La", "share": 0.2, "nitrogen": 0}, "what": "one periodic stack of amorphous Zn₀.₈La₀.₂O₁.₁ and monolayer MoSe₂, with two interfaces", "formula": "La14Mo12Zn56H8O81Se24", "method": "A stack is periodic, with one perfect trigonal prismatic sheet of 12 formula units between the two faces of a film of the insulator. The film was melted and quenched alone by the learned potential PET-MAD, with every mass set to 25 u, and four hydrogens on each face, which extra anions balance (two H₂O in an oxide). Restraints kept it within 21 Å, the anions apart, and each hydrogen on an anion near its face. That potential, with D3's dispersion, laid the sheet on the film and set the stack's height. Then r²SCAN+rVV10 relaxed its atoms for up to about eight steps at Γ, and r²SCAN at one other k-point lined up the sheet and the film's middle by the potentials at their atoms. The insulator's edges are medians over 6 cells of the glass alone, which PET-MAD quenched and r²SCAN relaxed. They are from PBE0 with 1/ε∞ of exact exchange, in one snapshot of PET-MAD's zero-point and 300 K vibrations. The sheet is cut from the 2H crystal, as r²SCAN+rVV10 relaxes that. Its edges are the free sheet's in HSE06, each moved as spin–orbit coupling moves r²SCAN's. The code is our DFT code, but for the crystal, the spin–orbit shifts and the glass's ε∞, which are VASP's.", "check_against_measurements": {"summary": "This method failed its check, against 20 barriers for holes by photoemission on MoS₂ and WS₂ of one or more layers. A change of insulator was 1.31 eV off (root mean square), where 0.5 was allowed and predicting no change gives 1.28. The values were 1.0 eV off, and the worst, one each of TiO₂ and ZnO, 2.5 eV. Three changes of channel on silica were 0.95 eV off, against 0.57. Six conduction edges by internal photoemission were from 0.4 eV too low to 1.4 eV too high. These figures are from before hydrogen was tethered to the anions in the melt. The channel's gap, which the barrier for electrons subtracts, is unchecked, as are the density, the permittivity and the bonds.", "properties": {}}, "caveats": ["The barriers rest on the dipoles of the film's faces, which the potential and the assumed amount of hydrogen set, and the standard errors leave that out. The potential feels no long-range field, and nothing keeps a film unpolarised. So a stack's barriers are for the film's middle, between faces whose own can differ by 2 eV. An insulator that is grown on a sheet may meet it quite differently, and its screening of the sheet's gap isn't included.", "A stack has a gap if r²SCAN gives it over 0.3 eV at its one k-point. The others are averaged in, and the mean is unsound if they are the majority.", "By our own rule, a cell is partly crystallised if its cations' strongest Bragg peak is over half a perfect crystal's. Glassy ones have 0.15 to 0.4 of it, and some lie between.", "The hybrid's gaps of these glasses can miss those of real films by about 2 eV either way. Silica's is 9.9 eV against a measured 8.9 (Afanas'ev and Stesmans, 2000).", "The quick quench leaves defects in some films, such as molecules of water, or silicon with under four anions."], "this_stack": {"electron_barrier_ev": 0.609, "hole_barrier_ev": 1.229, "r2scan_gap_at_one_k_point_ev": 1.651}, "mean_of_all_stacks": {"electron_barrier_ev": 1.01, "hole_barrier_ev": 0.829, "percent_with_a_gap": 100.0}, "partly_crystallised": false, "strongest_bragg_peak_of_the_cations": 0.153, "closest_pair_across_without_hydrogen": {"atoms": "Se–O", "angstrom": 2.85}, "hydrogens_on_no_anion": 0, "oxygens_with_two_or_more_hydrogens": 0, "quench_ps": 16.5, "structure_from_learned_potential": {"lattice_angstrom": [[11.46, 0.0, 0.0], [-5.73, 9.924, 0.0], [0.0, 0.0, 27.292]], "sites_fractional": [["Mo", 0.1581, 0.6717, 0.0638], ["Se", 0.8238, 0.3371, 0.004], ["Se", 0.824, 0.3377, 0.1241], ["Mo", 0.323, 0.0046, 0.0626], ["Se", 0.9913, 0.6735, 0.0042], ["Se", 0.991, 0.671, 0.1249], ["Mo", 0.1555, 0.1696, 0.0625], ["Se", 0.8233, 0.8401, 0.0058], ["Se", 0.8226, 0.8376, 0.1254], ["Mo", 0.3245, 0.5052, 0.062], ["Se", 0.9885, 0.1701, 0.0029], ["Se", 0.993, 0.1731, 0.1249], ["Mo", 0.4913, 0.8384, 0.0635], ["Se", 0.1564, 0.505, 0.0022], ["Se", 0.1591, 0.5044, 0.1235], ["Mo", 0.4917, 0.3383, 0.0613], ["Se", 0.155, 0.0025, 0.0023], ["Se", 0.1588, 0.0064, 0.1243], ["Mo", 0.6558, 0.6708, 0.0638], ["Se", 0.3231, 0.3375, 0.0011], ["Se", 0.3243, 0.3361, 0.1207], ["Mo", 0.824, 0.0067, 0.0651], ["Se", 0.492, 0.6728, 0.0021], ["Se", 0.4889, 0.6707, 0.1237], ["Mo", 0.6563, 0.17, 0.0639], ["Se", 0.3241, 0.837, 0.0026], ["Se", 0.3242, 0.8394, 0.1239], ["Mo", 0.824, 0.5051, 0.0636], ["Se", 0.4918, 0.1701, 0.0016], ["Se", 0.4882, 0.1722, 0.1224], ["Mo", 0.9913, 0.8394, 0.0648], ["Se", 0.6602, 0.5074, 0.002], ["Se", 0.6558, 0.5032, 0.1231], ["Mo", 0.9917, 0.3373, 0.0636], ["Se", 0.6586, 0.0054, 0.0032], ["Se", 0.6557, 0.0046, 0.125], ["La", 0.0674, 0.6617, 0.4632], ["O", 0.137, 0.9109, 0.7591], ["O", 0.6067, 0.8575, 0.5845], ["La", 0.7647, 0.9943, 0.5281], ["O", 0.5203, 0.2407, 0.6157], ["O", 0.7391, 0.6544, 0.3141], ["Zn", 0.3676, 0.0743, 0.4212], ["Zn", 0.3924, 0.8207, 0.4332], ["O", 0.7794, 0.7994, 0.4139], ["Zn", 0.2499, 0.5453, 0.2461], ["Zn", 0.7755, 0.5232, 0.5549], ["O", 0.7397, 0.4955, 0.4022], ["O", 0.1522, 0.2726, 0.5043], ["Zn", 0.0475, 0.974, 0.2791], ["Zn", 0.2099, 0.1758, 0.3512], ["La", 0.784, 0.8261, 0.7331], ["O", 0.6352, 0.2347, 0.316], ["Zn", 0.6708, 0.1253, 0.3607], ["O", 0.3774, 0.7274, 0.8318], ["O", 0.3831, 0.4185, 0.6672], ["Zn", 0.6223, 0.2002, 0.5714], ["O", 0.7092, 0.3566, 0.5183], ["Zn", 0.8646, 0.32, 0.5179], ["O", 0.3275, 0.6283, 0.4648], ["O", 0.7065, 0.6092, 0.7007], ["O", 0.6103, 0.1735, 0.2169], ["Zn", 0.0837, 0.586, 0.7067], ["O", 0.6594, 0.564, 0.5927], ["Zn", 0.6567, 0.4192, 0.4639], ["O", 0.8683, 0.2067, 0.3562], ["Zn", 0.5034, 0.6271, 0.4634], ["O", 0.8705, 0.8913, 0.5709], ["O", 0.2243, 0.3316, 0.3902], ["Zn", 0.8487, 0.043, 0.3218], ["Zn", 0.6115, 0.3299, 0.3685], ["O", 0.2995, 0.0673, 0.3572], ["O", 0.3109, 0.196, 0.802], ["O", 0.113, 0.4758, 0.6542], ["Zn", 0.1364, 0.9168, 0.6903], ["Zn", 0.9542, 0.8516, 0.8276], ["O", 0.6706, 0.9171, 0.8744], ["O", 0.3971, 0.6572, 0.2937], ["O", 0.1304, 0.3979, 0.2927], ["O", 0.1616, 0.7061, 0.5503], ["O", 0.1436, 0.7616, 0.658], ["La", 0.4238, 0.1523, 0.2759], ["O", 0.1365, 0.2529, 0.7429], ["O", 0.2716, 0.5144, 0.5691], ["O", 0.4705, 0.3592, 0.3394], ["Zn", 0.609, 0.0914, 0.4677], ["Zn", 0.4611, 0.8468, 0.3104], ["O", 0.4566, 0.5288, 0.7703], ["O", 0.8526, 0.5054, 0.9143], ["Zn", 0.9621, 0.3766, 0.3221], ["Zn", 0.5489, 0.8986, 0.8244], ["Zn", 0.3173, 0.1365, 0.602], ["O", 0.0799, 0.7996, 0.8544], ["Zn", 0.7307, 0.3292, 0.2529], ["Zn", 0.2136, 0.2404, 0.6809], ["O", 0.9008, 0.4597, 0.2737], ["O", 0.9403, 0.0526, 0.2625], ["Zn", 0.1934, 0.4679, 0.5033], ["O", 0.898, 0.6768, 0.5088], ["Zn", 0.4123, 0.676, 0.7608], ["O", 0.0096, 0.0592, 0.364], ["Zn", 0.2058, 0.8725, 0.3567], ["Zn", 0.3842, 0.5785, 0.8582], ["O", 0.8931, 0.4646, 0.7067], ["O", 0.3877, 0.9326, 0.2697], ["O", 0.8655, 0.1768, 0.8831], ["O", 0.5065, 0.619, 0.388], ["La", 0.257, 0.8458, 0.8061], ["O", 0.9568, 0.9937, 0.472], ["O", 0.7628, 0.7176, 0.8095], ["Zn", 0.9528, 0.6759, 0.8959], ["O", 0.5414, 0.5856, 0.8789], ["Zn", 0.8114, 0.5507, 0.6691], ["La", 0.0129, 0.7954, 0.5896], ["La", 0.9187, 0.6227, 0.3307], ["Zn", 0.9754, 0.9119, 0.4048], ["Zn", 0.3541, 0.3132, 0.5022], ["Zn", 0.0914, 0.5836, 0.605], ["La", 0.3884, 0.7526, 0.5526], ["La", 0.0007, 0.2147, 0.4278], ["O", 0.3569, 0.4715, 0.2225], ["O", 0.8739, 0.8087, 0.8996], ["O", 0.3435, 0.3017, 0.5716], ["O", 0.0641, 0.1965, 0.6302], ["O", 0.6474, 0.9464, 0.3401], ["Zn", 0.8224, 0.781, 0.4838], ["Zn", 0.1787, 0.3119, 0.5788], ["O", 0.5116, 0.0367, 0.5315], ["O", 0.4908, 0.9937, 0.6822], ["O", 0.57, 0.3027, 0.7281], ["La", 0.9582, 0.2246, 0.8007], ["Zn", 0.6126, 0.532, 0.8223], ["O", 0.6441, 0.7367, 0.5071], ["O", 0.7851, 0.1863, 0.7379], ["Zn", 0.5908, 0.9027, 0.6519], ["Zn", 0.4146, 0.4068, 0.3991], ["O", 0.2158, 0.1607, 0.2772], ["La", 0.2574, 0.5563, 0.3645], ["Zn", 0.6863, 0.6281, 0.3829], ["Zn", 0.475, 0.1587, 0.6817], ["O", 0.2539, 0.6949, 0.7402], ["Zn", 0.2142, 0.8027, 0.2527], ["Zn", 0.3338, 0.0073, 0.5164], ["Zn", 0.9266, 0.0004, 0.6321], ["Zn", 0.1246, 0.0738, 0.5053], ["O", 0.9506, 0.0008, 0.7938], ["Zn", 0.139, 0.0787, 0.7738], ["O", 0.1905, 0.0, 0.5577], ["O", 0.0385, 0.7868, 0.3966], ["La", 0.8947, 0.2577, 0.6606], ["O", 0.0882, 0.835, 0.2907], ["O", 0.9599, 0.8723, 0.6666], ["Zn", 0.0953, 0.232, 0.268], ["Zn", 0.5332, 0.4604, 0.7174], ["Zn", 0.4823, 0.2111, 0.7932], ["O", 0.8748, 0.3634, 0.8137], ["O", 0.5663, 0.1685, 0.4133], ["Zn", 0.7616, 0.3546, 0.7581], ["O", 0.2805, 0.8841, 0.4606], ["Zn", 0.4986, 0.4104, 0.613], ["O", 0.3056, 0.1397, 0.4737], ["Zn", 0.302, 0.3545, 0.7847], ["O", 0.9011, 0.5505, 0.6081], ["O", 0.8, 0.21, 0.5787], ["La", 0.5274, 0.5429, 0.2856], ["O", 0.0224, 0.4398, 0.4824], ["O", 0.6242, 0.3726, 0.8248], ["O", 0.8043, 0.1649, 0.4715], ["O", 0.497, 0.037, 0.8013], ["O", 0.576, 0.9047, 0.453], ["O", 0.4987, 0.4444, 0.4635], ["O", 0.0441, 0.5288, 0.3726], ["O", 0.5856, 0.8504, 0.755], ["O", 0.324, 0.7949, 0.3667], ["Zn", 0.6454, 0.8482, 0.3987], ["O", 0.5866, 0.3912, 0.2403], ["O", 0.1417, 0.6254, 0.2301], ["Zn", 0.3081, 0.5327, 0.6466], ["O", 0.2196, 0.3991, 0.845], ["O", 0.7806, 0.9986, 0.6691], ["O", 0.2741, 0.1041, 0.6714], ["Zn", 0.6745, 0.7303, 0.5795], ["O", 0.4035, 0.7279, 0.6428], ["Zn", 0.6946, 0.7615, 0.8741], ["Zn", 0.3248, 0.8155, 0.6809], ["La", 0.7431, 0.316, 0.8797], ["Zn", 0.6064, 0.0341, 0.7415], ["H", 0.3308, 0.4164, 0.1935], ["H", 0.588, 0.4006, 0.2051], ["H", 0.0483, 0.5619, 0.2412], ["H", 0.6267, 0.0992, 0.2188], ["H", 0.7479, 0.0087, 0.8792], ["H", 0.9133, 0.8762, 0.9248], ["H", 0.9078, 0.1724, 0.9131], ["H", 0.2243, 0.3422, 0.87]]}, "structure_after_r2scan": {"lattice_angstrom": [[11.46, 0.0, 0.0], [-5.73, 9.924, 0.0], [0.0, 0.0, 27.292]], "sites_fractional": [["Mo", 0.0543, 0.6558, 0.0665], ["Se", 0.7207, 0.3227, 0.0047], ["Se", 0.7226, 0.325, 0.1257], ["Mo", 0.2217, 0.99, 0.0667], ["Se", 0.8895, 0.6596, 0.0062], ["Se", 0.8873, 0.6553, 0.1277], ["Mo", 0.0536, 0.1552, 0.0662], ["Se", 0.7218, 0.8229, 0.0053], ["Se", 0.7194, 0.8228, 0.1275], ["Mo", 0.2213, 0.4903, 0.066], ["Se", 0.8877, 0.1549, 0.0052], ["Se", 0.887, 0.1567, 0.127], ["Mo", 0.3878, 0.8229, 0.0654], ["Se", 0.0558, 0.4912, 0.0048], ["Se", 0.0532, 0.4876, 0.1268], ["Mo", 0.3886, 0.3229, 0.066], ["Se", 0.0549, 0.9895, 0.0061], ["Se", 0.0551, 0.9904, 0.128], ["Mo", 0.554, 0.6566, 0.0656], ["Se", 0.2211, 0.3226, 0.0052], ["Se", 0.219, 0.3213, 0.1259], ["Mo", 0.7202, 0.9892, 0.066], ["Se", 0.3875, 0.656, 0.0044], ["Se", 0.3879, 0.6577, 0.1267], ["Mo", 0.5546, 0.1556, 0.066], ["Se", 0.2198, 0.8229, 0.0052], ["Se", 0.222, 0.8231, 0.1273], ["Mo", 0.7223, 0.4913, 0.065], ["Se", 0.3879, 0.1558, 0.0053], ["Se", 0.3895, 0.1568, 0.1276], ["Mo", 0.8879, 0.8237, 0.0673], ["Se", 0.5542, 0.4899, 0.0044], ["Se", 0.5561, 0.4912, 0.1258], ["Mo", 0.8888, 0.3235, 0.0652], ["Se", 0.5548, 0.9897, 0.0046], ["Se", 0.5533, 0.9885, 0.1265], ["La", 0.091, 0.6678, 0.4643], ["O", 0.1796, 0.9241, 0.7592], ["O", 0.6294, 0.8604, 0.584], ["La", 0.7876, 0.997, 0.527], ["O", 0.54, 0.2426, 0.6134], ["O", 0.7548, 0.647, 0.3121], ["Zn", 0.3884, 0.0767, 0.4193], ["Zn", 0.4165, 0.8248, 0.4324], ["O", 0.8036, 0.8033, 0.4105], ["Zn", 0.2716, 0.5413, 0.2444], ["Zn", 0.7982, 0.5262, 0.5545], ["O", 0.754, 0.4943, 0.3999], ["O", 0.1714, 0.2751, 0.5034], ["Zn", 0.071, 0.9783, 0.2853], ["Zn", 0.2451, 0.1903, 0.349], ["La", 0.8088, 0.8327, 0.7333], ["O", 0.6482, 0.2313, 0.315], ["Zn", 0.6901, 0.1262, 0.3599], ["O", 0.407, 0.7301, 0.8318], ["O", 0.4052, 0.4241, 0.6661], ["Zn", 0.6443, 0.2033, 0.5697], ["O", 0.7324, 0.3609, 0.517], ["Zn", 0.889, 0.3249, 0.5163], ["O", 0.3525, 0.6359, 0.4659], ["O", 0.7284, 0.6174, 0.7008], ["O", 0.629, 0.1643, 0.2161], ["Zn", 0.1069, 0.5934, 0.7071], ["O", 0.6809, 0.567, 0.592], ["Zn", 0.679, 0.4231, 0.4629], ["O", 0.8881, 0.2049, 0.3552], ["Zn", 0.5279, 0.6362, 0.464], ["O", 0.894, 0.8984, 0.5718], ["O", 0.2461, 0.3372, 0.3902], ["Zn", 0.866, 0.0423, 0.3196], ["Zn", 0.6247, 0.3289, 0.3668], ["O", 0.3187, 0.0651, 0.3551], ["O", 0.3454, 0.2065, 0.8056], ["O", 0.1342, 0.4815, 0.6549], ["Zn", 0.1605, 0.922, 0.691], ["Zn", 0.978, 0.8627, 0.8314], ["O", 0.691, 0.9173, 0.8761], ["O", 0.4194, 0.6552, 0.2911], ["O", 0.1526, 0.3953, 0.2911], ["O", 0.1826, 0.7113, 0.5503], ["O", 0.1667, 0.7669, 0.6581], ["La", 0.438, 0.1421, 0.2742], ["O", 0.1687, 0.2571, 0.7436], ["O", 0.2888, 0.517, 0.5691], ["O", 0.48, 0.3569, 0.3399], ["Zn", 0.6327, 0.0958, 0.4664], ["Zn", 0.4822, 0.8451, 0.3079], ["O", 0.4844, 0.5357, 0.7707], ["O", 0.9028, 0.523, 0.921], ["Zn", 0.9848, 0.3759, 0.3208], ["Zn", 0.5767, 0.9044, 0.8239], ["Zn", 0.3376, 0.1397, 0.6003], ["O", 0.109, 0.8189, 0.8572], ["Zn", 0.7465, 0.3226, 0.2527], ["Zn", 0.2367, 0.2453, 0.68], ["O", 0.9172, 0.4543, 0.273], ["O", 0.9576, 0.0474, 0.261], ["Zn", 0.2157, 0.4719, 0.5023], ["O", 0.92, 0.6815, 0.5082], ["Zn", 0.4383, 0.6823, 0.7605], ["O", 0.039, 0.0587, 0.3583], ["Zn", 0.2257, 0.8698, 0.3566], ["Zn", 0.4136, 0.5789, 0.856], ["O", 0.9152, 0.4744, 0.7069], ["O", 0.4066, 0.9263, 0.2655], ["O", 0.8885, 0.1816, 0.8795], ["O", 0.5283, 0.6257, 0.3885], ["La", 0.2826, 0.8459, 0.8077], ["O", 0.9811, 0.9972, 0.4692], ["O", 0.7915, 0.7253, 0.8105], ["Zn", 0.9875, 0.693, 0.8993], ["O", 0.5692, 0.5819, 0.8777], ["Zn", 0.8327, 0.5578, 0.6688], ["La", 0.0362, 0.8035, 0.5899], ["La", 0.9382, 0.6202, 0.3298], ["Zn", 0.0005, 0.9152, 0.4024], ["Zn", 0.3762, 0.3188, 0.5018], ["Zn", 0.1124, 0.5892, 0.6057], ["La", 0.4086, 0.757, 0.554], ["La", 0.0223, 0.214, 0.4259], ["O", 0.3798, 0.473, 0.216], ["O", 0.8934, 0.812, 0.9041], ["O", 0.3619, 0.3051, 0.571], ["O", 0.0845, 0.2041, 0.6307], ["O", 0.6673, 0.9477, 0.3378], ["Zn", 0.8462, 0.783, 0.48], ["Zn", 0.1971, 0.3153, 0.5782], ["O", 0.5337, 0.0385, 0.53], ["O", 0.5156, 0.0, 0.6817], ["O", 0.5871, 0.3074, 0.7259], ["La", 0.9918, 0.2333, 0.7982], ["Zn", 0.6439, 0.5371, 0.8195], ["O", 0.6735, 0.7457, 0.506], ["O", 0.811, 0.1994, 0.7398], ["Zn", 0.6142, 0.9086, 0.651], ["Zn", 0.4372, 0.4154, 0.4005], ["O", 0.2386, 0.1641, 0.2748], ["La", 0.2802, 0.5599, 0.3628], ["Zn", 0.7045, 0.63, 0.381], ["Zn", 0.4945, 0.1624, 0.6803], ["O", 0.279, 0.7001, 0.7404], ["Zn", 0.2291, 0.7982, 0.2521], ["Zn", 0.358, 0.0134, 0.5142], ["Zn", 0.9484, 0.0072, 0.6329], ["Zn", 0.1485, 0.0787, 0.5031], ["O", 0.9828, 0.0089, 0.7944], ["Zn", 0.1741, 0.0855, 0.7764], ["O", 0.2131, 0.0035, 0.5552], ["O", 0.058, 0.7848, 0.3959], ["La", 0.9147, 0.2657, 0.6595], ["O", 0.1085, 0.8332, 0.2911], ["O", 0.984, 0.8806, 0.668], ["Zn", 0.1088, 0.2259, 0.2673], ["Zn", 0.5542, 0.4646, 0.7156], ["Zn", 0.5125, 0.2154, 0.7912], ["O", 0.93, 0.3916, 0.8132], ["O", 0.5874, 0.1707, 0.412], ["Zn", 0.7935, 0.3707, 0.7604], ["O", 0.3037, 0.8895, 0.4582], ["Zn", 0.5192, 0.4135, 0.6116], ["O", 0.3305, 0.147, 0.4719], ["Zn", 0.3328, 0.3603, 0.7851], ["O", 0.9243, 0.5595, 0.608], ["O", 0.823, 0.2161, 0.5778], ["La", 0.5456, 0.537, 0.2826], ["O", 0.0459, 0.4455, 0.4804], ["O", 0.6722, 0.384, 0.8184], ["O", 0.8284, 0.1692, 0.4705], ["O", 0.5206, 0.039, 0.8003], ["O", 0.6013, 0.9101, 0.4506], ["O", 0.5225, 0.4522, 0.4641], ["O", 0.0674, 0.5299, 0.3698], ["O", 0.6124, 0.8577, 0.7546], ["O", 0.3484, 0.7973, 0.3652], ["Zn", 0.6657, 0.8488, 0.3965], ["O", 0.6009, 0.3819, 0.2389], ["O", 0.1614, 0.6207, 0.2298], ["Zn", 0.3288, 0.5368, 0.646], ["O", 0.2453, 0.4001, 0.8453], ["O", 0.8031, 0.0075, 0.6701], ["O", 0.295, 0.1087, 0.6696], ["Zn", 0.699, 0.7344, 0.5785], ["O", 0.4257, 0.7329, 0.6433], ["Zn", 0.7168, 0.7625, 0.8746], ["Zn", 0.3486, 0.8222, 0.6815], ["La", 0.7979, 0.3431, 0.8774], ["Zn", 0.6339, 0.0424, 0.7406], ["H", 0.332, 0.3823, 0.2036], ["H", 0.5973, 0.3863, 0.2036], ["H", 0.067, 0.5562, 0.2396], ["H", 0.6349, 0.0849, 0.2229], ["H", 0.7701, 0.0079, 0.8787], ["H", 0.9328, 0.8835, 0.928], ["H", 0.9264, 0.1748, 0.9102], ["H", 0.2506, 0.3419, 0.8698]]}, "definitions": "The barrier for holes is the channel's valence edge less the insulator's, and that for electrons is the insulator's conduction edge less the channel's. By our own rule, the glass's valence edge passes over one filled level for every 20 anions, which in oxides usually puts it 0.2 to 0.7 eV under the highest, and with nitrogen can put it further. Its conduction edge passes over up to as many empty levels that are spread over fewer than ten atoms.", "run_times": ["r²SCAN and HSE06 on the channel in our DFT code, 2 runs (3 to 12 atoms): 10 to 58 s each on 16 vCPUs (AMD EPYC).", "melt, quench and vibrations of the glass with PET-MAD, 6 runs (126 atoms): 1,980 to 3,028 s each on 4 vCPUs (AMD EPYC).", "r²SCAN relaxation of the glass in our DFT code, 6 runs (126 atoms): 146 to 790 s each on 16 vCPUs (AMD EPYC).", "levels of the glass in our DFT code, once with HSE06 and twice with dielectric-dependent PBE0, 6 runs (126 atoms): 514 to 876 s each on 16 vCPUs (AMD EPYC).", "melt and quench of the film with PET-MAD, 16 runs (159 atoms): 1,170 to 3,720 s each on 4 vCPUs (AMD EPYC, Intel Xeon).", "relaxation of the sheet on the film with PET-MAD and D3, 16 runs (195 atoms): 300 to 738 s each on 4 vCPUs (AMD EPYC, Intel Xeon).", "r²SCAN+rVV10 relaxation of the stack in our DFT code, 16 runs (195 atoms): 84 to 333 s each on 16 vCPUs (AMD EPYC, Intel Xeon)."]}